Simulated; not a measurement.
{"formula": "MnBi", "space_group": "P6_3/mmc", "property": "surface energy and work function", "of": {"face": "(0 0 0 1)", "termination": "half a plane of Mn, with Bi at 1.52 Å beneath it as cut"}, "method": {"name": "r²SCAN on a slab", "program": "dft", "known_error": "In our r²SCAN tests on four faces of Fe and Ni, work functions were 0.25 to 1.0 eV too low, and Fe's mean surface energy matched measurement; other magnets' are untested."}, "notes": ["The slab was started in the crystal's magnetic order, and no other was tried at the face.", "The surface stress is rough: in our test on one face of a metal, it went from 0.8 to 1.9 N/m with the mesh and the thickness.", "The moments are sizes, for each element's outermost atoms, however deep those lie. Each is within a sphere whose radius is about 0.4 of its atom's shortest bond, so a change in that bond at the face changes the value by that alone.", "The cut leaves half of one plane on each side, and a face that ends in a whole plane can have very different values.", "The cut breaks 18.7 Mn–Bi (2.91 Å) and 6.2 Mn–Mn (3.03 Å) bonds per nm², for the two new faces together.", "The slab is bare and stoichiometric. A learned potential (PET-OMat) chose its cut and starting positions, from which r²SCAN relaxed it. A reconstruction may have been missed, and no other thickness was tried.", "The values leave out spin–orbit coupling.", "The remaining notes are on the crystal's structure and ground state.", "r²SCAN can give a metal moments that are too large, or that the real one lacks, and can choose the wrong order.", "r²SCAN's large moments on Mn made several metals' volumes over 5% too large in our tests."], "values": {"surface_energy_J_per_m2": 0.83, "work_function_eV": 3.83, "tensile_surface_stress_averaged_over_directions_N_per_m": 0.8, "outer_atoms_move_out_from_slab_middle_A": {"Mn": -0.24}, "moment_within_spheres_of_topmost_atoms_μB": {"Mn": 4.34}, "their_moment_within_spheres_in_the_crystal_μB": {"Mn": 4.13}}, "structure": {"cell": {"a": 4.305, "c": 6.062}, "sites": [["Mn", "2a", 0, 0, 0], ["Bi", "2c", "1/3", "2/3", 0.25]], "relaxed_in": "r²SCAN", "starting_structure": "a measured one from the Crystallography Open Database", "slab": {"atoms": 24, "thickness_A": 18.2, "surface_cell": {"a": 4.3, "b": 7.46, "gamma": 90.0}}}, "ground_state": {"method": "r²SCAN", "program": "dft", "energy_above_hull_meV_per_atom": 0, "magnetic_order": "ferromagnetic"}, "notes_on_the_results": {"notes": ["Another cut of this face gives 0.8 J/m²."]}, "run_times": {"this_property": ["The learned potential PET-OMat, first guess at the structure, which DFT may not use (4 atoms): 9 s on 4 vCPUs (AMD EPYC).", "The learned potential PET-OMat, screening and relaxations of candidate slabs, 3 runs (at most 96 atoms): from 25 s (1 face) to 1.9 min (13 faces) on 16 vCPUs, summing to 2.7 min.", "r²SCAN relaxation in a fixed cell, 4 runs (spin-polarised, cell with vacuum): from 27 s (12 atoms, 54 k-points, 4 steps) to 3.0 min (24 atoms, 45 k-points, 4 steps) on 16 vCPUs (Intel Xeon), summing to 7.5 min.", "r²SCAN single point, 5 runs (spin-polarised): from 26 s (12 atoms, 117 k-points, cell with vacuum) to 3.1 min (24 atoms, 64 k-points, cell with vacuum) on 16 vCPUs, summing to 8.3 min.", "r²SCAN single point, 2 runs (4 atoms, spin-polarised): 84 s (2,106 k-points) and 2.4 min (2,368 k-points) on 4 vCPUs (Intel Xeon).", "Together these used 5.2 vCPU-hours.", "These runs were for 4 cuts of its faces together."]}}